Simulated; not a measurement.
{"formula": "V5Ni2Rh5", "space_group": "C2/m", "property": "altermagnetism and spin splitting", "method": {"name": "r²SCAN", "program": "dft", "known_error": "Its classing of a given order agreed with a second analysis for all 137 antiferromagnets in our tests, so it is as sure as the calculated order and structure."}, "caution": "The crystal's structure or ground state is in some doubt; see the notes after the results.", "structure": {"cell": {"a": 12.159, "b": 4.191, "c": 7.239, "beta": 122.82}, "sites": [["V", "2a", 0, 0, 0], ["V", "4i", 0.0757, 0, 0.3838], ["V", "4i", 0.2394, 0, 0.1902], ["Ni", "4i", 0.1526, 0, 0.7696], ["Rh", "2d", 0, 0.5, 0.5], ["Rh", "4i", 0.3221, 0, 0.6439], ["Rh", "4i", 0.3995, 0, 0.0709]], "relaxed_in": "r²SCAN", "starting_structure": "a calculated one from the Alexandria database"}, "values": {"is_altermagnet": false, "largest_spin_moment_within_a_sphere_μB": 0.42}, "ground_state": {"method": "r²SCAN", "program": "dft", "energy_above_hull_meV_per_atom": 78, "magnetic_order": "antiferromagnetic", "kind_of_order_is_decided_in_this_method": false}, "notes_on_the_results": {"notes": ["In the calculated order, spins are opposed in half of the V3–V3 pairs at 3.58 Å and in all at 4.19 Å. An element's sites are numbered as they come in the structure. The real crystal's pattern can be another.", "It isn't an altermagnet, since a translation takes one spin's atoms to the other's, which makes the two spins' bands the same at every k-point. None of the orders that were searched is one.", "The remaining notes are on the crystal's structure and ground state.", "The magnetic order is undecided, since the lowest states are too close to rank with confidence. Only some starts reach its moments, and DFT often gives such a metal moments that the real one lacks, so this one's may not be real."]}}